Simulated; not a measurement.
{"formula": "Y2Ni2Sb", "space_group": "P4/mbm", "property": "relaxed structure and formation energy", "method": {"name": "r²SCAN", "program": "dft", "known_error": "On compounds other than oxides and halides in our tests, it missed measured formation enthalpies by 0.06 eV per atom and volumes by 1.6% on average. Its competing phases and elements may have used any of our builds. Put on one zero, their energies agreed within 0.13 meV per atom in nine of ten, but about one magnetic run in fifty ended in another state."}, "notes": ["A learned potential took the relaxation's first steps, and DFT finished it. No distortion of lower symmetry was looked for, except any that an order of spins or orbitals brings, so the crystal may be unstable against one.", "The values with spin–orbit coupling rest on a further run, with no atom moved. All the others leave it out.", "The hull is built from a list of measured and predicted phases of these elements, in the same method. Most of those were relaxed by a learned potential and then loosely by DFT, which in a few left the potential's cell as it was.", "In our tests the cohesive energies of 22 transition metals missed by 0.4 eV per atom on average, and a compound carries its elements' errors in proportion.", "The states at the Fermi level are averaged over about 0.1 eV.", "The formation energy is relative to hcp Y (ferromagnetic in r²SCAN, unlike the real metal; the moments lower that metal by about 40 meV per Y atom), ferromagnetic fcc Ni and rhombohedral Sb.", "Our list of phases has no other structure of this formula, so none was compared."], "values": {"formation_energy_eV_per_atom": -0.641, "energy_above_hull_meV_per_atom": 141, "cohesive_energy_eV_per_atom": 4.66, "band_gap_eV": 0.0, "states_at_fermi_level_per_eV_per_atom": 0.61, "unenhanced_sommerfeld_coefficient_mJ_per_K2_per_mol_of_atoms": 1.45, "density_g_per_cm3": 6.99, "volume_Å3_per_atom": 19.82, "magnetic_order": "none", "formation_energy_with_spin_orbit_eV_per_atom": -0.64, "band_gap_with_spin_orbit_eV": 0.0, "states_at_fermi_level_with_spin_orbit_per_eV_per_atom": 0.62, "dimensions_of_bonding": 3, "is_polar": false, "nearest_neighbours_Å": {"Ni–Ni": 2.39, "Ni–Sb": 2.82, "Y–Ni": 2.84}, "neighbours": {"Y": "6 Ni (2 at 2.84 and 4 at 2.91 Å), 4 Sb at 3.27 Å and 5 Y (1 at 3.54 and 4 at 3.69 Å)", "Ni": "1 Ni at 2.39 Å, 2 Sb at 2.82 Å and 6 Y (2 at 2.84 and 4 at 2.91 Å)", "Sb": "4 Ni at 2.82 Å and 8 Y at 3.27 Å [distorted cuboctahedron]"}, "shortest_distances_of_other_pairs_Å": {"Sb–Sb": 3.95}, "lowest_mixture_of_other_formulas": [{"formula": "Y15Ni32", "space_group": "F-43m", "share_of_atoms": 0.553, "formation_energy_eV_per_atom": -0.371, "structure_is_from": "the Materials Project"}, {"formula": "YSb", "space_group": "Fm-3m", "share_of_atoms": 0.353, "formation_energy_eV_per_atom": -1.399, "structure_is_from": "the Materials Project"}, {"formula": "Y2NiSb", "space_group": "Pnma", "share_of_atoms": 0.094, "formation_energy_eV_per_atom": -0.881, "structure_is_by_analogy": true}], "energy_above_that_mixture_meV_per_atom": 141}, "structure": {"cell": {"a": 7.082, "c": 3.952}, "sites": [["Y", "4g", 0.1769, 0.6769, 0], ["Ni", "4h", 0.3806, 0.8806, 0.5], ["Sb", "2b", 0, 0, 0.5]], "relaxed_in": "r²SCAN", "before_relaxation": {"source": "a calculated one from the Alexandria database", "space_group": "P4/mbm", "cell": {"a": 7.146, "c": 3.944}, "sites": [["Y", "4g", 0.1763, 0.6763, 0], ["Ni", "4h", 0.3797, 0.8797, 0.5], ["Sb", "2b", 0, 0, 0.5]]}}, "notes_on_the_results": {"notes": ["No lower state came from starting with parallel or opposed spins."]}, "run_times": {"relaxation_and_ground_state": ["The learned potential PET-OMat, first guess at the structure, which DFT may not use (10 atoms): 13 s on 4 vCPUs (Intel Xeon).", "r²SCAN single point, 9 runs (10 atoms): from 8 s (160 k-points, light settings) to 32 s (160 k-points, spin-polarised, light settings) on 4 vCPUs (AMD EPYC), summing to 2.5 min.", "r²SCAN single point, 3 runs (20 atoms, 96 k-points, spin-polarised, light settings): 13 to 14 s each on 16 vCPUs (AMD EPYC), summing to 41 s.", "r²SCAN relaxation (10 atoms, 192 k-points, 5 steps): 18 s on 4 vCPUs (AMD EPYC).", "r²SCAN single point with band energies (10 atoms, 216 k-points, bands at 138 k-points): 10 s on 16 vCPUs (AMD EPYC).", "r²SCAN single point with density of states (10 atoms, 108 k-points, 864-point k-mesh for the density of states): 19 s on 4 vCPUs (AMD EPYC).", "r²SCAN+SOC single point with density of states (10 atoms, 108 k-points, 864-point k-mesh for the density of states): 23 s on 16 vCPUs (AMD EPYC).", "Together these used 33 vCPU-minutes."]}}